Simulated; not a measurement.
{"formula": "InSbS", "space_group": "C2/m", "property": "self-trapping of a carrier as a small polaron", "of": {"carrier": "hole"}, "method": {"name": "r²SCAN+rVV10 supercell at one k-point, searched from several distortions in PBEsol, with the carrier's self-interaction avoided by taking its energy from an orbital of the distorted, neutral cell and its forces from a run with a twentieth of it", "program": "VASP 6.6.1, with our DFT code for the permittivities", "known_error": "In 34 cases in oxides and halides, of which only three were free holes, it agreed with measurement on whether a carrier traps itself."}, "notes": ["A starting distortion around a single atom was calculated for Sb, S and In.", "The values leave out spin–orbit coupling.", "The remaining notes are on the crystal's structure and ground state.", "Without spin–orbit coupling, a narrow gap in r²SCAN+rVV10 of a compound of Sb, Te, Hg or Tl can be too wide as well as too narrow."], "caution": "The crystal's structure or ground state is in some doubt; see the notes after the results.", "values": {"trapping_energy_eV": 0.0}, "structure": {"cell": {"a": 12.235, "b": 3.984, "c": 7.87, "beta": 112.81}, "sites": [["In", "4i", 0.176, 0, 0.1063], ["Sb", "4i", 0.1584, 0, 0.448], ["S", "4i", 0.3891, 0, 0.1122]], "relaxed_in": "r²SCAN+rVV10", "starting_structure": "a calculated one from the Alexandria database"}, "ground_state": {"method": "r²SCAN+rVV10", "program": "our DFT code", "energy_above_hull_meV_per_atom": 57, "magnetic_order": "none"}, "notes_on_the_results": {"notes": ["The supercell has 48 atoms, and its images lie 11.2 Å apart. In that cell, at one mean-value k-point, away from Γ, VASP relaxed six starting distortions with PBEsol, in which none bound the hole, and then the likeliest of them with r²SCAN+rVV10. In r²SCAN+rVV10, at that k-point, the undistorted cell's highest filled orbital is 65% on Sb, 18% on S and 18% on In, counting only what lies within spheres about the atoms.", "No self-trapped hole was found. From the likeliest starting structure it spread too far to count as localised in both functionals, even when the forces that it exerts on the atoms were artificially increased. So the trapping energy is given as 0. A large polaron, wider than the cell, isn't ruled out.", "The remaining notes are on the crystal's structure and ground state.", "The crystal lies 57 meV per atom above another structure of this formula, one from our own calculations in space group Pnma."]}, "run_times": {"this_property": ["Our DFT code, r²SCAN single point, 2 runs (6 atoms): 3 s (60 k-points) and 10 s (240 k-points) on 4 vCPUs.", "Our DFT code, r²SCAN single point with band energies (6 atoms, 60 k-points, bands at 114 k-points): 4 s on 16 vCPUs (AMD EPYC).", "Our DFT code, r²SCAN single point with band energies, 3 runs (6 atoms, 60 k-points): from 3 s (bands at 11 k-points) to 5 s (bands at 22 k-points) on 4 vCPUs, summing to 12 s.", "Our DFT code, r²SCAN DFPT Γ-point phonons, permittivity and Born charges with their ground state (6 atoms, 108 k-points, further k-points of its own for the field's response): 32 s on 16 vCPUs (AMD EPYC)."]}}